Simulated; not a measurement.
{"property": "how strain changes a hop's barrier", "host": "θ-Al2O3", "formula": "Al2O3", "defect": "an interstitial S", "symbol": "S_i", "method": "Plane-wave PAW DFT, in a supercell of 190 sites with one k-point away from Γ, Gaussian smearing of 0.01 eV and no symmetry, at 0 K and without vibrations, dispersion or spin–orbit coupling. The starts are the lowest form and the highest saddle of the lowest path for long-range travel that a search with elastic bands had found in r²SCAN, without strain and with an older build. r²SCAN relaxed the atoms to 0.005 eV/Å without strain, and to 0.01 at each strain of the series. The saddle, to twice those forces, came from a minimum-mode search that tested its curvature and order once but not its ends, and was mostly followed by relaxations across that mode and our own Newton steps along it. HSE06 and PBEsol each moved the atoms again, without strain. Each method has its own lattice and elastic constants, and its cutoff's middle is 570 eV in r²SCAN, 510 eV in HSE06 and 510 eV in PBEsol. Each relaxed cell was searched for lower electronic states. A strained one starts from the unstrained structure and magnetic order, so another form may come lower under strain. Dipoles come from the stress less the perfect supercell's, averaged over the defect's own symmetry.", "known_error": "This kind missed its check against measurements. The main methods missed five measured migration volumes, all small, by 93% of their mean size on average. Only one was in a host with a gap, germanium, where r²SCAN has the right sign but over twice the size. No saddle's anisotropy was checked. A migration volume can depend on the supercell's size, mostly in oxides and Ge. In r²SCAN a larger supercell changed 13 of 77 migration volumes by over 10% and 0.5 Å³, with a median of 19% among those. Ten of them were among the 32 in oxides, and two among the five in Ge.", "definitions": "Strain and stress are positive in tension. The conventional cell's a lies along x and its b in the plane of x and y, and tensors are listed as xx, yy, zz, yz, xz and xy. The elastic dipole is minus the formation energy's slope in the strain, with the atoms' chemical potentials fixed. The relaxation volume is that energy's slope in the pressure, where 1 Å³ is 6.24 meV/GPa. It's the crystal's change of volume at a fixed number of sites. An atom's listed neighbours are only its nearest, and may leave out bonds that are over about a tenth longer. The barrier is the saddle's energy over the lowest form's, which needn't lie beside it, and leaves out the defect's formation. The migration dipole is the saddle's less the mean over the lowest form's orientations, and a positive migration volume means that pressure raises the barrier. Under biaxial strain the crystal is a film on the named plane with a free face, and under uniaxial stress a bar along the named direction with free sides, both by linear elasticity.", "notes": ["This charge needn't be the stable one at a given Fermi level.", "Without strain, one such path runs only along one line, or any equivalent one, and the search found none as low that spreads further.", "At a biaxial strain of -2% in r²SCAN, the lowest form may have changed its form, as an atom moved 0.38 Å and its energy is 29 meV lower than the stresses account for."], "host_crystal": {"space_group": "C2/m", "a_b_c_Å": {"r²SCAN": [11.809, 2.91, 5.621], "HSE06": [11.802, 2.908, 5.615], "PBEsol": [11.814, 2.919, 5.635]}, "β_in_r²SCAN_degrees": 104.1, "volume_per_atom_Å3": {"r²SCAN": 9.37, "HSE06": 9.35, "PBEsol": 9.42}, "bulk_modulus_GPa": {"r²SCAN": 203, "HSE06": 203, "PBEsol": 190}, "elastic_constants_in_r²SCAN_GPa": {"C11": 298, "C12": 123, "C13": 147, "C15": -30, "C22": 428, "C23": 71, "C25": 16, "C33": 444, "C35": 17, "C44": 83, "C46": 23, "C55": 113, "C66": 133}, "band_gap_eV": {"r²SCAN": 5.57, "HSE06": 6.6, "PBEsol": 4.55}, "gap_under_pressure_meV_per_GPa": {"r²SCAN": 44.9, "HSE06": 45.4, "PBEsol": 44.9}}, "lowest_form": {"charge": 0, "net_spin_μB": 0, "structure_in_r²SCAN": {"point_group_within_0.1_Å": "-1", "in_words": "One S lies between the sites, with 2 O at 1.87 Å and 2 Al at 2.19 Å. The host's other largest moves are O by 0.38 Å and O by 0.38 Å.", "nearest_atoms_Å": ["S 0.00 0.00 0.00", "O -1.57 -0.74 0.69", "O 1.57 0.74 -0.69", "Al -1.63 -0.72 -1.28", "Al 1.63 0.72 1.28"]}, "Bader_charges_and_volumes_in_r²SCAN": "S -0.48 e and 15.9 Å³; the perfect host's Al +2.59 e and 3.3 Å³; the perfect host's O -1.73 e and 13.4 Å³", "elastic_dipole_eV": {"r²SCAN": [19.9, 14.7, 30.1, 5.7, -7.0, -1.7], "HSE06": [19.4, 14.1, 29.9, 5.6, -6.9, -1.7], "PBEsol": [18.7, 14.1, 27.5, 5.5, -6.1, -1.1]}, "relaxation_volume_Å3": {"r²SCAN": 16.4, "HSE06": 16.0, "PBEsol": 16.1}}, "saddle": {"charge": 0, "net_spin_μB": 0, "structure_in_r²SCAN": {"point_group_within_0.1_Å": "m", "in_words": "One S lies between the sites, with 1 O at 1.62 Å and 1 Al at 2.17 Å. One O has 1 S at 1.62 Å and 2 Al at 1.83 Å, and lies 0.61 Å from a site of O, which in the perfect crystal has 3 neighbours at a mean 1.83 Å. The host's other largest moves are Al by 0.47 Å, O by 0.33 Å and O by 0.32 Å.", "nearest_atoms_Å": ["O 0.68 0.00 -0.43", "S -0.68 0.00 0.43", "Al 0.68 -1.56 -1.38", "Al 0.68 1.56 -1.39", "Al 0.66 -0.01 2.14", "O -2.47 -1.46 1.29", "O -2.48 1.46 1.28"]}, "Bader_charges_and_volumes_in_r²SCAN": "S -0.29 e and 16.4 Å³; O -1.50 e and 10.2 Å³", "elastic_dipole_eV": {"r²SCAN": [22.5, 13.1, 39.6, 0.0, -13.3, 0.0], "HSE06": [22.2, 12.8, 39.4, 0.0, -13.1, 0.0], "PBEsol": [21.1, 12.2, 36.1, 0.0, -11.9, 0.0]}, "relaxation_volume_Å3": {"r²SCAN": 18.7, "HSE06": 18.4, "PBEsol": 18.1}}, "hop": {"largest_moves_between_its_ends": "S by (-0.4, -1.4, 0.2) Å", "barrier_eV": {"r²SCAN": 0.1, "HSE06": 0.05, "PBEsol": 0.18}, "migration_dipole_eV": {"r²SCAN": [2.7, -1.6, 9.5, 0.0, -6.3, 0.0], "HSE06": [2.8, -1.3, 9.5, 0.0, -6.2, 0.0], "PBEsol": [2.4, -1.9, 8.6, 0.0, -5.8, 0.0]}, "migration_volume_Å3": {"r²SCAN": 2.3, "HSE06": 2.4, "PBEsol": 1.9}, "slopes_of_the_barrier": {"meV_per_%_of_biaxial_strain": {"(0 0 1)": {"r²SCAN": 50, "HSE06": 45, "PBEsol": 57}}, "meV_per_%_of_strain_under_uniaxial_stress": {"[1 0 0]": {"r²SCAN": 20, "HSE06": 19, "PBEsol": 22}}}, "classical_rates_with_an_assumed_prefactor_of_1e13_per_s": {"at_400_°C": "A method's barrier is under 3 kT, so such a rate doesn't apply."}}, "agreement_of_the_methods": "Each of the defect's volumes and slopes has 3 methods. Of the 5 that aren't close to zero, they agree on every sign, and their range is a median 11% of the largest size.", "series_in_r²SCAN": {"hydrostatic_pressure": {"volume_change_%": [-1.5, 0.0, 1.5], "pressure_GPa": [3.14, 0.0, -2.97], "lowest_form": {"change_in_formation_energy_meV": [319, 0, -306], "mean_distance_from_S_to_its_2_nearest_O_Å": [1.861, 1.868, 1.875]}, "saddle": {"change_in_formation_energy_meV": [362, 0, -351], "mean_distance_from_S_to_its_1_nearest_O_Å": [1.618, 1.62, 1.623]}, "barrier_eV": [0.144, 0.101, 0.055]}, "biaxial_strain_on_(0 0 1)": {"strain_%": [-2.0, -1.0, 0.0, 1.0, 2.0], "stress_GPa": [-8.51, -4.3, 0.0, 4.27, 8.45], "volume_change_per_unit_strain": 1.5, "lowest_form": {"change_in_formation_energy_meV": [368, 192, 0, -173, -333], "mean_distance_from_S_to_its_2_nearest_O_Å": [1.893, 1.854, 1.868, 1.882, 1.897]}, "saddle": {"change_in_formation_energy_meV": [319, 144, 0, -122, -229], "mean_distance_from_S_to_its_1_nearest_O_Å": [1.606, 1.613, 1.62, 1.628, 1.635]}, "barrier_eV": [0.052, 0.052, 0.101, 0.152, 0.204]}, "uniaxial_stress_along_[1 0 0]": {"strain_%": [-1.0, 0.0, 1.0], "stress_GPa": [-2.09, 0.0, 2.14], "volume_change_per_unit_strain": 0.45, "lowest_form": {"change_in_formation_energy_meV": [51, 0, -41], "mean_distance_from_S_to_its_2_nearest_O_Å": [1.864, 1.868, 1.873]}, "saddle": {"change_in_formation_energy_meV": [29, 0, -22], "mean_distance_from_S_to_its_1_nearest_O_Å": [1.618, 1.62, 1.623]}, "barrier_eV": [0.079, 0.101, 0.12]}}, "run_times": ["r²SCAN relaxation and search for lower states of the perfect supercell, in the DFT code (190 atoms): 121 s on 8 vCPUs (AMD EPYC).", "r²SCAN relaxation and search for lower states, in the DFT code, 2 runs (191 atoms): 246 to 260 s each on 8 vCPUs (AMD EPYC 9755).", "r²SCAN relaxations and searches for lower states under strain of the perfect supercell, in the DFT code, 3 runs (190 atoms): 175 to 450 s each on 8 vCPUs (AMD EPYC).", "r²SCAN relaxations and searches for lower states under strain, in the DFT code (191 atoms): 1,334 s on 8 vCPUs (AMD EPYC 9755).", "r²SCAN saddle search and search for lower states, in the DFT code (191 atoms): 896 s on 8 vCPUs (AMD EPYC 9755).", "r²SCAN saddle searches and searches for lower states under strain, in the DFT code (191 atoms): 1,342 s on 8 vCPUs (AMD EPYC 9755).", "HSE06 relaxation and search for lower states of the perfect supercell, in the DFT code (190 atoms): 25 s on one H200.", "HSE06 relaxation and search for lower states, in the DFT code (191 atoms): 29 s on one H100.", "HSE06 saddle search and search for lower states, in the DFT code (191 atoms): 31 s on one H100.", "PBEsol relaxation and search for lower states of the perfect supercell, in the DFT code (190 atoms): 55 s on 8 vCPUs (AMD EPYC).", "PBEsol relaxation and search for lower states, in the DFT code (191 atoms): 97 s on 8 vCPUs (AMD EPYC 9755).", "PBEsol saddle search and search for lower states, in the DFT code (191 atoms): 86 s on 8 vCPUs (AMD EPYC 9755)."]}